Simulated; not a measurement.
{"formula": "Tb3Al2", "space_group": "P4_2/mnm", "property": "electric field gradients and quadrupole couplings", "method": {"name": "r²SCAN", "program": "our DFT code", "known_error": "These runs use our DFT code's usual PAW data, as the ground state did."}, "notes": ["The gradients are for atoms at rest. Vzz is the tensor's principal value of largest size. A coupling is the size of eQVzz/h, for the isotope's tabulated quadrupole moment Q (Stone, IAEA, INDC(NDS)-0833, 2021). A site's number counts its element's sites in the structure's order.", "The gradients are those of the magnetic state, whose order, uneven filling of the orbitals or slight distortion can give a site a gradient or an asymmetry that the structure's symmetry forbids. Where it makes a site's atoms differ, the largest is given. An NQR line leaves out the hyperfine field of that order, which would split it.", "In our tests on five metals of lanthanides with 4f in the core, each relaxed in both codes, our DFT code's and VASP's gradients at atoms other than the lanthanide and Pt differed by up to a quarter, and small ones and their asymmetries by more.", "Any hyperfine field from the 4f moments of Tb is left out.", "The remaining notes are on the crystal's structure and ground state.", "Tb is calculated as trivalent, with its 4f electrons held in the core, so their moment and levels are left out. Its PAW file is pslibrary's, regenerated with an added f projector that was set by agreement with VASP."], "caution": "The crystal's structure or ground state is in some doubt; see the notes after the results.", "structure": {"cell": {"a": 8.259, "c": 7.63}, "sites": [["Tb", "4d", 0, 0.5, 0.25], ["Tb", "4f", 0.1507, 0.1507, 0], ["Tb", "4g", 0.2975, 0.7025, 0], ["Al", "8j", 0.382, 0.382, 0.1936]], "relaxed_in": "r²SCAN", "starting_structure": "a calculated one from the Materials Project"}, "values": {"sites": {"Tb1": {"Vzz_1e21_V_per_m2": null}, "Tb2": {"Vzz_1e21_V_per_m2": null}, "Tb3": {"Vzz_1e21_V_per_m2": null}, "Al": {"Vzz_1e21_V_per_m2": 1.35, "asymmetry": 0.7, "Vzz_axis": "along c (towards a neighbouring Al)", "isotope": "27Al", "quadrupole_coupling_size_MHz": 4.78, "highest_NQR_line_MHz": 1.33}}}, "ground_state": {"method": "r²SCAN", "program": "our DFT code", "energy_above_hull_meV_per_atom": null, "magnetic_order_without_4f_moments": "antiferromagnetic"}, "notes_on_the_results": {"notes": ["In 10²¹ V/m², Vzz comes out as +7.13 (asymmetry 0.03) at Tb1, −13.2 (asymmetry 0.27) at Tb2 and +16.1 (asymmetry 0.19) at Tb3. That isn't given as a value, since the 4f electrons are frozen as a round shell, which leaves out their own gradient.", "The remaining notes are on the crystal's structure and ground state.", "Only some starts reach its moments, and DFT often gives such a metal moments that the real one lacks, so this one's may not be real.", "We don't give the energy above the hull, which is in doubt."]}, "run_times": {"this_property": ["Our DFT code, r²SCAN single point with electric field gradients (20 atoms, 360 k-points, spin-polarised): 8.1 min on 16 vCPUs (Intel Xeon).", "Our DFT code, r²SCAN single point with electric field gradients on a coarser k-mesh as a check (20 atoms, 180 k-points, spin-polarised): 16 min on 4 vCPUs (Intel Xeon).", "Together these used 3.3 vCPU-hours."]}}